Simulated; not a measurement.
{"title": "On amorphous Al₂O₃ with 7.2 F per nm², SiCl(CH₃)₃ hands one Cl to one Al atom, and leaves with one of the surface's halogen atoms", "sort": "barrier of a ligand exchange", "process": "A model of a step in thermal atomic layer etching. Materials and reagents are varied systematically, so this pair needn't be a known or workable etch.", "equation": "F* + SiCl(CH₃)₃ → Cl* + SiF(CH₃)₃", "notation": "A star marks what is bound to the surface. Each gas is the one written molecule, though some would condense or form dimers, as those of Al and Ga do strongly.", "surface": "amorphous Al₂O₃ with 7.2 F per nm². The reacting atom is one of the top Al atoms, chosen for its bonds to F. It starts with 2 O and 2 F as neighbours, of which 1 F is terminal. Only paths that hand the ligand to that atom were searched.", "series": [{"series": "On fluorides and fluorinated surfaces, SiCl(CH₃)₃ hands one Cl to a metal atom, and leaves with one of the surface's halogen atoms", "what_changes": "the surface", "here": "amorphous Al₂O₃ with 7.2 F per nm²"}, {"series": "On surfaces of Al₂O₃ that end in a halide, SiCl(CH₃)₃ hands one Cl to a metal atom, and leaves with one of the surface's halogen atoms", "what_changes": "the face or the site", "here": "amorphous Al₂O₃ with 7.2 F per nm²"}, {"series": "On amorphous Al₂O₃ with 7.2 F per nm², a reagent hands one Cl to one Al atom, and leaves with one of the surface's halogen atoms", "what_changes": "the reagent", "here": "SiCl(CH₃)₃"}, {"series": "On amorphous Al₂O₃ with 7.2 F per nm², a compound of Si hands one Cl to one Al atom, and leaves with one of the surface's halogen atoms", "what_changes": "the ligands that stay", "here": "SiCl(CH₃)₃"}, {"series": "On amorphous Al₂O₃ with 7.2 F per nm², Si(CH₃)₃L hands one L to one Al atom, and leaves with one of the surface's halogen atoms", "what_changes": "the ligand L", "here": "Cl"}], "method": {"slab": "The slab was cut from a glass that the learned potential PET-MAD-S 1.6 quenched from the melt, and that r²SCAN+rVV10 relaxed to zero stress. Its lower part is held, and carries three split water molecules. That potential placed the water, and annealed the slab, and r²SCAN+rVV10 then chose among several forms. The top's F atoms took the places of the hydroxyls from four split water molecules. A search with that potential then led to a lower form of its top, which DFT confirmed and relaxed. For this record DFT relaxed all but the 52 held atoms of the slab's 103 (Al₃₆H₆O₅₃F₈), in a periodic cell of 10.36 by 10.70 Å at 90° (1.11 nm²) that is 27.5 Å high.", "dft": "Plane-wave PAW DFT, with a cutoff of 570 eV (around which the plane waves fade out), the Γ point alone, Gaussian smearing of 0.02 eV and a dipole correction. Each gas is one molecule in a box, at the same cutoff. Structures were converged on r²SCAN+rVV10's own forces, to 0.03 eV/Å unless a doubt says otherwise, by our optimiser, in which a learned potential only chooses the next point. Each energy is then a single point with a search for lower electronic states, magnetic ones included. The values in HSE06-D3(BJ), rev-vdW-DF2, RPBE and ωB97M-V are such single points on r²SCAN+rVV10's structures, and not those methods' own minima or saddles. RPBE has no dispersion term, so can put a state that dispersion binds, as it does a large adsorbed molecule, far too high.", "search": "Paths were searched with the potential PET-MAD (PET-MAD-S 1.6, learned from r²SCAN without spin), with D3(BJ) added. From 13 choices of reacting atoms it relaxed 224 poses with the bonds half made, tried to climb from 36 of them to saddles, and drove the bonds from 20 other starts, and found 19 paths, repeats included. The choices were of these sorts: Si goes to a terminal F of the same Al atom; Si goes to a terminal F that isn't bonded to that Al atom; Si goes to a bridging F of the same Al atom; Si goes to a bridging F that isn't bonded to that Al atom. 3 of the lowest paths were then tried in DFT. The record gives one that runs downhill from the gas if there is one, and otherwise the lowest, preferring those without side reactions. Each saddle has a negative curvature in DFT, and was followed down on both sides. A lower path, or another reaction altogether, may exist. Any barrier between the gas and the path's start wasn't searched for in DFT. Where a path's products lie above its saddle, it was ranked mostly by their energy in the potential. The potential also searched for deeper bound states, from about 30 starts in which the ligand had already passed.", "zero_point_terms": "They are harmonic, from the vibrations of 19 atoms at and around the reacting bonds, with all the others held.", "warnings": "The optimiser's points go through the program's interface for dynamics, which can warn of a trajectory's energy whenever the search jumps to an unrelated structure. A real change of electronic state at a given structure shows against its single point, and is then listed as a doubt."}, "known_errors": ["This sort missed our check against the temperatures at which chlorosilanes begin to exchange Cl for F on fluoride powders, which tests only an order. Over 14 cases, the path's highest point over the free reagent in r²SCAN+rVV10 put 16 of 22 like pairs (73%) in the measured order, where the mark was 75% and chance gives 50%. No other reagent or sort of surface was tested. Si(CH₃)₄, which doesn't react, lay above SiCl₄ on 5 of the 5 fluorides that have both values, where the mark was 5 of 6. No single step's measured barrier was found.", "A search with twice the effort and another seed led DFT to a highest saddle or a product over 0.1 eV lower in 8 of 28 repeated cases (by up to 1.19 eV), and to another sort of outcome in 3. On bare oxides alone, it found a lower one in 4 of 7. A finer k-mesh changed 14 cases' energies by 0.003 eV on average (0.4% of their mean size), and by at most 0.01.", "Molecules and crystals passed our check of the changes between like cases, against measured or tabulated enthalpies, which include the vibrations that these energies lack. r²SCAN+rVV10's mean errors, with their shares of the enthalpies' mean size, were 0.17 eV (5%) for 19 sublimations of halides, 0.10 eV (9%) for 13 gaseous dimers and adducts, 0.31 eV (33%) for 9 gas reactions that each exchange two to four F for Cl (half of it from InF₃ alone) and 0.33 eV (35%) for 4 reactions that form gaseous acetylacetonates. In the first two groups its values mostly lie above the enthalpies. On r²SCAN+rVV10's structures the four shares were 4, 8, 50 and 52% in HSE06-D3(BJ); 11, 10, 39 and 46% in rev-vdW-DF2; 43, 42, 41 and 53% in RPBE; 4, 5, 35 and 24% in ωB97M-V.", "Energies are electronic ones, extrapolated to no smearing, with no zero-point, thermal or entropy terms and no spin–orbit coupling. They hold for this slab and coverage, and the slab's size wasn't varied for this case."], "doubts": ["This is one patch of 1.1 nm² of one glass, whose sites differ from each other and from other patches'.", "Some of these results are doubtful; see the notes after them."], "reacting_bonds": {"site_and_mechanism": "Si goes to a terminal F of the same Al atom", "bonds_to_form": ["Cl105–Al84", "Si104–F101"], "bonds_to_break": ["Si104–Cl105"], "bonds_free_to_break_or_stay": ["F101–Al84"]}, "outcome": "One saddle was found on the path. Off this path, a larger rise is the leaving molecule's desorption (with any later settling of the surface), after the exchange, from the most strongly bound state that a separate search found.", "values": [{"quantity": "barrier", "definition": "The energy of the saddle less that of the adsorbed complex. The path itself starts 0.30 eV above the latter, and no barrier between those two was calculated.", "eV": {"r²SCAN+rVV10": 0.95, "HSE06-D3(BJ)": 1.03, "rev-vdW-DF2": 0.98, "RPBE": 1.1, "ωB97M-V": 0.99}, "agreement": "The slab's 4 methods with dispersion span 0.08 eV, or 8% of r²SCAN+rVV10's value.", "zero_point_term_to_add_eV": {"r²SCAN+rVV10": 0.0}}, {"quantity": "saddle's energy from the gas", "definition": "The energy of the saddle less that of the reactants apart. It's negative where the saddle lies below the gas's level.", "eV": {"r²SCAN+rVV10": 0.11, "HSE06-D3(BJ)": 0.1, "rev-vdW-DF2": 0.2, "RPBE": 0.93, "ωB97M-V": 0.12}, "agreement": "The slab's 4 methods with dispersion agree on the sign, and span 0.10 eV, or 91% of r²SCAN+rVV10's value. RPBE, without dispersion, has the same sign as r²SCAN+rVV10.", "zero_point_term_to_add_eV": {"r²SCAN+rVV10": 0.04}}, {"quantity": "reverse barrier", "definition": "The energy of the saddle less that of the path's end.", "eV": {"r²SCAN+rVV10": 0.71, "HSE06-D3(BJ)": 0.75, "rev-vdW-DF2": 0.66, "RPBE": 0.67, "ωB97M-V": 0.75}, "agreement": "The slab's 4 methods with dispersion span 0.09 eV, or 13% of r²SCAN+rVV10's value.", "zero_point_term_to_add_eV": {"r²SCAN+rVV10": -0.01}}, {"quantity": "adsorption energy", "definition": "The energy of the adsorbed complex less that of the reactants apart. It's negative where the gas binds, before it reacts. Only places near the reacting sites were searched.", "eV": {"r²SCAN+rVV10": -0.84, "HSE06-D3(BJ)": -0.93, "rev-vdW-DF2": -0.78, "RPBE": -0.18, "ωB97M-V": -0.87}, "agreement": "The slab's 4 methods with dispersion agree on the sign, and span 0.15 eV, or 18% of r²SCAN+rVV10's value. RPBE, without dispersion, has the same sign as r²SCAN+rVV10.", "zero_point_term_to_add_eV": {"r²SCAN+rVV10": 0.04}}, {"quantity": "reaction energy", "definition": "The energy of the products apart less that of the reactants apart. It's negative where the step releases energy. The surface after was relaxed from this path's end, and may not be in its lowest form.", "eV": {"r²SCAN+rVV10": -0.16, "HSE06-D3(BJ)": -0.18, "rev-vdW-DF2": -0.12, "RPBE": -0.05, "ωB97M-V": -0.17}, "agreement": "The slab's 4 methods with dispersion agree on the sign, and span 0.06 eV, or 38% of r²SCAN+rVV10's value. RPBE, without dispersion, has the same sign as r²SCAN+rVV10.", "zero_point_term_to_add_eV": {"r²SCAN+rVV10": 0.0}}, {"quantity": "reaction energy before anything leaves", "definition": "The energy of the path's end less that of the reactants apart.", "eV": {"r²SCAN+rVV10": -0.6, "HSE06-D3(BJ)": -0.65, "rev-vdW-DF2": -0.46, "RPBE": 0.26, "ωB97M-V": -0.63}, "agreement": "The slab's 4 methods with dispersion agree on the sign, and span 0.19 eV, or 32% of r²SCAN+rVV10's value. RPBE, without dispersion, has the opposite sign to r²SCAN+rVV10.", "zero_point_term_to_add_eV": {"r²SCAN+rVV10": 0.05}}, {"quantity": "desorption energy of what leaves", "definition": "The energy of the products apart less that of the path's end. It includes the surface's relaxation afterwards, and no barrier to it was searched for.", "eV": {"r²SCAN+rVV10": 0.44, "HSE06-D3(BJ)": 0.48, "rev-vdW-DF2": 0.35, "RPBE": -0.31, "ωB97M-V": 0.45}, "agreement": "The slab's 4 methods with dispersion agree on the sign, and span 0.13 eV, or 30% of r²SCAN+rVV10's value. RPBE, without dispersion, has the opposite sign to r²SCAN+rVV10.", "zero_point_term_to_add_eV": {"r²SCAN+rVV10": -0.05}}, {"quantity": "energy of the deepest bound state that a separate search found", "definition": "From the reactants apart. The potential proposed it, and DFT relaxed it. The way into it wasn't calculated. In it the exchange is done, and the molecule that is to leave is still adsorbed. It has the bonds Al84–Cl105 2.10, Al89–F101 1.89, F101–Si104 1.69, Si104–C106 1.84, Si104–C110 1.84 and Si104–C114 1.85 Å.", "eV": {"r²SCAN+rVV10": -1.38, "HSE06-D3(BJ)": -1.45, "rev-vdW-DF2": -1.22, "RPBE": -0.54, "ωB97M-V": -1.41}, "agreement": "The slab's 4 methods with dispersion agree on the sign, and span 0.23 eV, or 17% of r²SCAN+rVV10's value. RPBE, without dispersion, has the same sign as r²SCAN+rVV10."}, {"quantity": "rise from that state", "definition": "The energy of the leaving gas and the surface after the step, less that state's. It is the leaving molecule's desorption (with any later settling of the surface), after the exchange, from the most strongly bound state that a separate search found. It matters only if the molecule reaches that state. The other values count from the path's own states.", "eV": {"r²SCAN+rVV10": 1.22, "HSE06-D3(BJ)": 1.28, "rev-vdW-DF2": 1.11, "RPBE": 0.49, "ωB97M-V": 1.23}, "agreement": "The slab's 4 methods with dispersion span 0.17 eV, or 14% of r²SCAN+rVV10's value."}], "rate_constants": {"about": "log₁₀ of rates in s⁻¹ over one saddle at one site, by harmonic transition-state theory. Each takes its method's energies, and r²SCAN+rVV10's quantum vibrations of the atoms that the zero-point terms cover, with those under 50 cm⁻¹ raised to that. The spread is that of the methods with dispersion. It isn't the whole error, since tunnelling, other paths, anharmonic motion and the other atoms' entropy are left out. None is given where a barrier is too low for the theory, or from a molecule that the method binds by under 3kT. They haven't been checked against measurements, and aren't rates of growth or etching.", "tables": [{"of": "From the gas over the saddle. It's for a free site and an ideal gas at 1 Torr, and holds while adsorbed molecules mostly desorb again. None is given where they would mostly fill the site.", "rates": [{"celsius": 150, "log10_per_second": {"r²SCAN+rVV10": -2.4, "HSE06-D3(BJ)": -2.2, "rev-vdW-DF2": -3.4, "RPBE": -12.1, "ωB97M-V": -2.5}, "spread_in_decades": 1.2}, {"celsius": 250, "log10_per_second": {"r²SCAN+rVV10": -1.9, "HSE06-D3(BJ)": -1.8, "rev-vdW-DF2": -2.8, "RPBE": -9.8, "ωB97M-V": -2.0}, "spread_in_decades": 1.0}, {"celsius": 350, "log10_per_second": {"r²SCAN+rVV10": -1.6, "HSE06-D3(BJ)": -1.5, "rev-vdW-DF2": -2.3, "RPBE": -8.2, "ωB97M-V": -1.7}, "spread_in_decades": 0.8}]}, {"of": "From the adsorbed complex over the saddle. The molecule can desorb instead, so this doesn't rank gases by how readily they react.", "rates": [{"celsius": 150, "log10_per_second": {"r²SCAN+rVV10": 0.3, "HSE06-D3(BJ)": -0.6, "rev-vdW-DF2": 0.0, "RPBE": -1.5, "ωB97M-V": -0.1}, "spread_in_decades": 0.9}, {"celsius": 250, "log10_per_second": {"r²SCAN+rVV10": 2.5, "HSE06-D3(BJ)": 1.7, "rev-vdW-DF2": 2.2, "RPBE": 1.0, "ωB97M-V": 2.1}, "spread_in_decades": 0.8}, {"celsius": 350, "log10_per_second": {"r²SCAN+rVV10": 3.9, "HSE06-D3(BJ)": 3.3, "rev-vdW-DF2": 3.7, "RPBE": null, "ωB97M-V": 3.6}, "spread_in_decades": 0.6}]}, {"of": "Backwards from the path's end over the saddle. The molecule can desorb instead, so this doesn't rank gases by how readily they react.", "rates": [{"celsius": 150, "log10_per_second": {"r²SCAN+rVV10": 3.7, "HSE06-D3(BJ)": 3.3, "rev-vdW-DF2": 4.3, "RPBE": null, "ωB97M-V": 3.3}, "spread_in_decades": 1.0}, {"celsius": 250, "log10_per_second": {"r²SCAN+rVV10": 5.3, "HSE06-D3(BJ)": 5.0, "rev-vdW-DF2": 5.8, "RPBE": null, "ωB97M-V": 5.0}, "spread_in_decades": 0.8}, {"celsius": 350, "log10_per_second": {"r²SCAN+rVV10": 6.4, "HSE06-D3(BJ)": 6.2, "rev-vdW-DF2": 6.8, "RPBE": null, "ωB97M-V": 6.1}, "spread_in_decades": 0.7}]}]}, "states": {"about": "All of these are r²SCAN+rVV10's, unless a key names another method. An atom's number is its place in the cell, and a bonded neighbour is any atom within about 1.3 times the sum of the covalent radii, which at a saddle can be a mere contact. Energies count from the surface before the step, with any arriving gas far away. An imaginary wavenumber is from DFT's curvature along a direction that the optimiser's model gave, so its size is a lower limit. A slab's gap and edges are those of the whole thin slab at its k-points, surface states and underside included, so they aren't the material's own. Where a molecule has no bound empty level, its LUMO is a state of its box. The dipole is the whole cell's, and is positive where its positive end is on top.", "in_order": [{"state": "the surface before the step", "is": "a minimum", "lengths_Å": {"F101–Al84": 1.64}, "bonded_neighbours_Å": {"Al84": "F101 1.64, F100 1.75, O86 1.78, O87 1.80", "F101": "Al84 1.64"}, "bader_charges_e": {"Al84": 2.6, "F101": -0.87}, "gap_eV": {"r²SCAN+rVV10": 4.63, "HSE06-D3(BJ)": 5.66}, "band_edges_from_the_vacuum_eV": {"r²SCAN+rVV10": {"highest_filled": -8.27, "lowest_empty": -3.63}, "HSE06-D3(BJ)": {"highest_filled": -9.13, "lowest_empty": -3.47}}, "dipole_e_Å": -1.2}, {"state": "the arriving gas", "is": "a molecule of SiC₃H₉Cl", "lengths_Å": {"Si104–Cl105": 2.08}, "bonded_neighbours_Å": {"Si104": "C110 1.86, C106 1.86, C114 1.86, Cl105 2.08", "Cl105": "Si104 2.08"}, "bader_charges_e": {"Si104": 2.96, "Cl105": -0.81}, "homo_lumo_gap_eV": {"r²SCAN+rVV10": 7.08, "HSE06-D3(BJ)": 7.34}}, {"state": "the adsorbed complex", "is": "a minimum off the path, the lowest that was found with the gas whole, which may lie at another site", "energy_eV": -0.84, "lengths_Å": {"Si104–Cl105": 2.17, "Cl105–Al89": 2.48, "Cl105–F71": 2.93}, "bonded_neighbours_Å": {"F71": "Al88 1.79, Al89 1.83", "Al89": "O90 1.82, O81 1.86, O78 1.86, O56 2.02, F71 1.83, Cl105 2.48", "Si104": "C114 1.85, C110 1.85, C106 1.85, Cl105 2.17", "Cl105": "Si104 2.17, Al89 2.48"}, "bader_charges_e": {"F71": -0.91, "Al89": 2.6, "Si104": 2.93, "Cl105": -0.81, "sum over the atoms from the gas": 0.05}, "gap_eV": {"r²SCAN+rVV10": 4.65, "HSE06-D3(BJ)": 5.68}, "dipole_e_Å": -0.46, "other_bonds_since_the_reactants": "Al89–Cl105 formed"}, {"state": "the path's start", "is": "a minimum", "energy_eV": -0.53, "lengths_Å": {"Cl105–Al84": 2.94, "Si104–F101": 3.41, "Si104–Cl105": 2.12, "F101–Al84": 1.65}}, {"state": "the saddle", "is": "a saddle", "energy_eV": 0.11, "lengths_Å": {"Cl105–Al84": 2.22, "Si104–F101": 1.93, "Si104–Cl105": 2.54, "F101–Al84": 1.82}, "angles_deg": {"Si104–Cl105–Al84": 86, "F101–Al84–Cl105": 81, "Cl105–Si104–F101": 71, "Al84–F101–Si104": 121}, "imaginary_wavenumber_per_cm": 119, "bonded_neighbours_Å": {"Al84": "F100 1.79, F101 1.82, O86 1.82, O87 1.82, Cl105 2.22", "F101": "Al84 1.82, Si104 1.93", "Si104": "C110 1.85, C106 1.87, C114 1.88, F101 1.93, Cl105 2.54", "Cl105": "Al84 2.22, Si104 2.54"}, "bader_charges_e": {"Al84": 2.59, "F101": -0.91, "Si104": 2.93, "Cl105": -0.78}, "gap_eV": {"r²SCAN+rVV10": 4.37, "HSE06-D3(BJ)": 5.16}, "dipole_e_Å": -0.75, "other_bonds_since_the_reactants": "Al75–F100 formed, and Al63–F100 parted"}, {"state": "the path's end", "is": "a minimum", "energy_eV": -0.6, "lengths_Å": {"Cl105–Al84": 2.13, "Si104–F101": 1.7, "Si104–Cl105": 3.77, "F101–Al84": 1.99}, "bonded_neighbours_Å": {"Al84": "F100 1.79, F101 1.99, O86 1.82, O87 1.83, Cl105 2.13", "F101": "Si104 1.70, Al84 1.99", "Si104": "F101 1.70, C114 1.84, C110 1.84, C106 1.86", "Cl105": "Al84 2.13"}, "bader_charges_e": {"Al84": 2.58, "F101": -0.92, "Si104": 3.03, "Cl105": -0.82}, "gap_eV": {"r²SCAN+rVV10": 4.28, "HSE06-D3(BJ)": 5.14}, "dipole_e_Å": -0.73, "other_bonds_since_the_reactants": "Al75–F100 formed, and Al63–F100 parted"}, {"state": "the surface after the step", "is": "a minimum", "lengths_Å": {"Cl105–Al84": 2.08}, "bonded_neighbours_Å": {"Al84": "F100 1.75, O86 1.78, O87 1.80, Cl105 2.08", "Cl105": "Al84 2.08"}, "bader_charges_e": {"Al84": 2.56, "Cl105": -0.82}, "gap_eV": {"r²SCAN+rVV10": 4.64, "HSE06-D3(BJ)": 5.67}, "band_edges_from_the_vacuum_eV": {"r²SCAN+rVV10": {"highest_filled": -8.23, "lowest_empty": -3.6}, "HSE06-D3(BJ)": {"highest_filled": -9.09, "lowest_empty": -3.42}}, "dipole_e_Å": -1.18}, {"state": "the leaving gas", "is": "a molecule of SiC₃H₉F", "lengths_Å": {"Si104–F101": 1.61}, "bonded_neighbours_Å": {"F101": "Si104 1.61", "Si104": "F101 1.61, C106 1.86, C114 1.86, C110 1.86"}, "bader_charges_e": {"F101": -0.88, "Si104": 3.06}, "homo_lumo_gap_eV": {"r²SCAN+rVV10": 7.31, "HSE06-D3(BJ)": 7.63}}]}, "structures": {"about": "Positions in Å of the reacting groups and the atoms that hold them, with the vacuum along +z. The minima and saddles are r²SCAN+rVV10's. The slab is periodic in its plane, so two bonded atoms may be printed a cell apart.", "the path's start": "Al84 7.89 0.14 15.76; O86 7.73 1.91 15.77; O87 6.62 -0.66 14.77; F100 9.39 0.30 14.82; F101 8.42 -0.76 17.04; Si104 5.59 -1.17 18.91; Cl105 5.65 0.51 17.62; C106 6.08 -2.69 17.96; H107 5.45 -2.80 17.08; H108 7.12 -2.64 17.66; H109 5.93 -3.57 18.61; C110 6.80 -0.79 20.26; H111 7.80 -0.64 19.84; H112 6.52 0.11 20.81; H113 6.85 -1.62 20.97; C114 3.83 -1.26 19.48; H115 3.53 -0.35 20.00; H116 3.16 -1.40 18.63; H117 3.69 -2.10 20.17", "the saddle": "Al84 7.61 0.09 16.10; O86 7.50 1.86 15.66; O87 6.54 -0.63 14.82; F100 9.36 0.46 15.99; F101 7.99 -1.55 16.77; Si104 7.73 -1.93 18.64; Cl105 6.64 0.29 18.09; C106 6.95 -3.55 18.12; H107 6.14 -3.38 17.41; H108 7.71 -4.19 17.65; H109 6.55 -4.09 18.98; C110 9.57 -1.83 18.87; H111 10.11 -2.31 18.05; H112 9.88 -0.78 18.91; H113 9.85 -2.29 19.82; C114 6.98 -1.60 20.33; H115 7.33 -0.67 20.77; H116 5.89 -1.58 20.30; H117 7.28 -2.43 20.98", "the path's end": "Al84 7.43 0.18 16.23; O86 7.48 1.89 15.62; O87 6.55 -0.64 14.85; F100 9.20 0.44 16.26; F101 7.93 -1.60 16.96; Si104 8.46 -2.40 18.37; Cl105 6.10 0.49 17.87; C106 7.64 -4.07 18.25; H107 6.78 -4.01 17.58; H108 8.32 -4.86 17.91; H109 7.25 -4.38 19.22; C110 10.30 -2.36 18.26; H111 10.70 -2.99 17.47; H112 10.65 -1.34 18.11; H113 10.73 -2.71 19.21; C114 7.87 -1.47 19.84; H115 8.21 -0.43 19.84; H116 6.78 -1.46 19.93; H117 8.29 -1.96 20.72", "the deeper bound state": "Al84 7.75 0.12 15.92; O86 7.60 1.89 15.75; O87 6.57 -0.64 14.79; Al89 7.71 5.79 15.32; F100 9.41 0.20 15.50; F101 7.33 5.99 17.16; Si104 6.36 5.64 18.50; Cl105 7.48 -0.74 17.82; C106 7.26 6.47 19.88; H107 8.28 6.08 19.97; H108 7.33 7.55 19.70; H109 6.75 6.31 20.83; C110 4.73 6.40 18.10; H111 4.85 7.41 17.71; H112 4.18 5.81 17.36; H113 4.11 6.46 18.99; C114 6.37 3.80 18.59; H115 5.83 3.46 19.49; H116 5.87 3.35 17.73; H117 7.38 3.40 18.65"}, "notes_on_the_results": {"doubts": ["In the adsorbed complex, from which the barrier counts, the gas is bonded to Al89 and not to the reacting site. It binds there by 0.84 eV in r²SCAN+rVV10, so much of that value may be its release, and not the reaction's own barrier."]}, "run_times": ["search for a molecule's low forms with the learned potential OrbMol-v2, 2 runs (14 atoms): 22 to 32 s each on 8 vCPUs (AMD EPYC).", "search for the step's paths with the learned potential PET-MAD and D3(BJ) (117 atoms): 3,732 s on 16 vCPUs (Intel Xeon).", "r²SCAN+rVV10 relaxation, with the learned potential PET-MAD choosing the steps, 13 runs (103 to 117 atoms): 36 to 190 s each on 16 vCPUs (AMD EPYC, Intel Xeon).", "r²SCAN+rVV10 single point, with a search for lower electronic states, 16 runs (103 to 117 atoms): 40 to 127 s each on 16 vCPUs (AMD EPYC, AMD EPYC 9755, Intel Xeon).", "r²SCAN+rVV10 relaxation of a molecule in the DFT code, with the learned potential PET-MAD choosing the steps, 3 runs (14 atoms): 24 to 91 s each on 8 vCPUs (AMD EPYC, Intel Xeon).", "r²SCAN+rVV10 single point of a molecule in the DFT code, with a search for lower electronic states, 5 runs (14 atoms): 28 to 63 s each on 8 vCPUs (AMD EPYC, Intel Xeon).", "r²SCAN+rVV10 search for saddles and their ends in the DFT code, with the learned potential PET-MAD choosing the steps (117 atoms): 523 s on 16 vCPUs (AMD EPYC).", "rev-vdW-DF2 single point of a molecule in the DFT code, with a search for lower electronic states, 4 runs (14 atoms): 30 to 72 s each on 8 vCPUs (AMD EPYC, Intel Xeon).", "RPBE single point of a molecule in the DFT code, with a search for lower electronic states, 4 runs (14 atoms): 9 to 30 s each on 8 vCPUs (AMD EPYC, Intel Xeon).", "HSE06-D3(BJ) single point of a molecule in the DFT code, with a search for lower electronic states, 4 runs (14 atoms): 38 to 60 s each on 8 vCPUs (AMD EPYC, Intel Xeon).", "ωB97M-V single point of a molecule in the DFT code, with a search for lower electronic states, 2 runs (14 atoms): 158 to 214 s each on 8 vCPUs (AMD EPYC, Intel Xeon).", "rev-vdW-DF2 single point, with a search for lower electronic states, 4 runs (103 to 117 atoms): 37 to 57 s each on 16 vCPUs (AMD EPYC).", "RPBE single point, with a search for lower electronic states, 4 runs (103 to 117 atoms): 21 to 41 s each on 16 vCPUs (AMD EPYC, Intel Xeon).", "HSE06-D3(BJ) single point, with a search for lower electronic states, 3 runs (103 atoms): 11 to 14 s each on one H200.", "ωB97M-V single point, with a search for lower electronic states, 3 runs (103 atoms): 21 to 22 s each on one H200.", "rev-vdW-DF2 single points on 4 structures in the DFT code, with a search for lower electronic states (117 atoms): 202 s on 16 vCPUs (Intel Xeon).", "RPBE single points on 4 structures in the DFT code, with a search for lower electronic states (117 atoms): 119 s on 16 vCPUs (Intel Xeon).", "HSE06-D3(BJ) single points on 4 structures in the DFT code, with a search for lower electronic states (117 atoms): 775 s on 16 vCPUs (AMD EPYC).", "ωB97M-V single points on 4 structures in the DFT code, with a search for lower electronic states (117 atoms): 2,278 s on 16 vCPUs (Intel Xeon 6975P-C).", "r²SCAN+rVV10 force constants by finite differences in the DFT code, 5 runs (103 to 117 atoms): 274 to 2,666 s each on 16 vCPUs (AMD EPYC, Intel Xeon).", "r²SCAN+rVV10 force constants by finite differences in the DFT code, 2 runs (14 atoms): 357 to 871 s each on 8 vCPUs (AMD EPYC, AMD EPYC 9755).", "search for bound states with the learned potential PET-MAD and D3(BJ) (117 atoms): 320 s on 16 vCPUs (AMD EPYC).", "HSE06-D3(BJ) single point, with a search for lower electronic states (117 atoms): 15 s on one H100.", "ωB97M-V single point, with a search for lower electronic states (117 atoms): 25 s on one H100.", "search for low forms with the learned potential PET-MAD and D3(BJ) (103 atoms): 1,075 s on 16 vCPUs (AMD EPYC).", "r²SCAN+rVV10 relaxation of a molecule in the DFT code, with the learned potential OrbMol-v2 choosing the steps, 2 runs (14 atoms): 19 to 33 s each on 16 vCPUs (AMD EPYC).", "a run of the DFT code that needed more memory, 2 runs (14 atoms): 55 to 87 s each on 8 vCPUs (AMD EPYC).", "ωB97M-V single point of a molecule in the DFT code, with a search for lower electronic states, 2 runs (14 atoms): 18 to 19 s each on one H200."]}